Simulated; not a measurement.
{"formula": "La5FePb3", "space_group": "P6_3/mcm", "property": "electric field gradients and quadrupole couplings", "method": {"name": "r²SCAN", "program": "dft", "known_error": "In our tests on 74 crystals, none a known magnet or with a U, 83 quadrupole couplings lay typically 10% from the measured ones, but small ones can be far off, and in four salts with nearly degenerate d orbitals Fe's Mössbauer splittings were mostly 1.6 to 3 times too large."}, "notes": ["The gradients are for atoms at rest. Vzz is the tensor's principal value of largest size. A coupling is the size of eQVzz/h, for the isotope's tabulated quadrupole moment Q (Stone, IAEA, INDC(NDS)-0833, 2021). A site's number counts its element's sites in the structure's order.", "Spin–orbit coupling is left out, which can move the gradients at and beside Pb. In our tests it moved some heavy elements' by next to nothing, and Bi's in Bi₂Se₃ by over half.", "We haven't compared a gradient at Pb with measurement, so the known error doesn't cover it.", "The gradients are those of the magnetic state, whose order, uneven filling of the orbitals or slight distortion can give a site a gradient or an asymmetry that the structure's symmetry forbids. Where it makes a site's atoms differ, the largest is given. An NQR line leaves out the hyperfine field of that order, which would split it.", "The remaining notes are on the crystal's structure and ground state.", "r²SCAN puts the magnetic metals Cr, Fe and Co too low in energy beside many of their compounds, so one that has been made can seem unstable, most of all where that element is among its competing phases.", "r²SCAN can give a metal moments that are too large, or that the real one lacks, and can choose the wrong order."], "caution": "Some of these results are doubtful; see the notes after them.", "structure": {"cell": {"a": 9.7, "c": 7.178}, "sites": [["La", "4d", "1/3", "2/3", 0], ["La", "6g", 0.2483, 0, 0.25], ["Fe", "2b", 0, 0, 0], ["Pb", "6g", 0.6087, 0, 0.25]], "relaxed_in": "r²SCAN", "starting_structure": "a calculated one from the Materials Project"}, "values": {"sites": {"La1": {"Vzz_1e21_V_per_m2": 4.32, "asymmetry": 0.0, "Vzz_axis": "along c (towards a neighbouring La)", "isotope": "139La", "quadrupole_coupling_size_MHz": 21.5, "highest_NQR_line_MHz": 4.61}, "La2": {"Vzz_1e21_V_per_m2": 4.76, "asymmetry": 0.34, "Vzz_axis": "along c", "isotope": "139La", "quadrupole_coupling_size_MHz": 23.7, "highest_NQR_line_MHz": 5.02}, "Fe": {"Vzz_1e21_V_per_m2": -2.79, "asymmetry": 0.0}, "Pb": {"Vzz_1e21_V_per_m2": 22.7, "asymmetry": 0.72}}}, "ground_state": {"method": "r²SCAN", "program": "dft", "energy_above_hull_meV_per_atom": 142, "magnetic_order": "ferromagnetic"}, "notes_on_the_results": {"notes": ["At Fe and Pb, a coarser mesh of k-points may change the gradient by up to a quarter, or by 0.04 × 10²¹ V/m² where it is small."]}, "run_times": {"this_property": ["r²SCAN single point with electric field gradients, 2 runs (18 atoms, spin-polarised): 56 s (175 k-points) and 3.8 min (441 k-points) on 16 vCPUs."]}}